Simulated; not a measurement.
{"formula": "Y4US7", "space_group": "Cm", "property": "magnetic ground state among collinear orders", "method": {"name": "r²SCAN", "program": "dft", "known_error": "On compounds of Ce, Yb and the actinides in our tests, it told rightly whether a magnet has a net moment or is an antiferromagnet in 29 of 41, and gave moments to 30 of 43 that have no magnetic order. Its competing phases and elements may have used any of our builds. Put on one zero, their energies agreed within 0.13 meV per atom in nine of ten, but about one magnetic run in fifty ended in another state."}, "notes": ["The moments are spins alone, and a site's is that within a sphere whose radius is about 0.4 of its atom's shortest bond.", "The values with spin–orbit coupling rest on a further run, with no atom moved and the spins started along c. All the others leave it out. A small change in an actinide's spin doesn't show that the coupling matters little.", "A partly filled 5f shell has several states in r²SCAN, and a calculation can end in one that is up to 0.1 eV per atom above the lowest, with another gap and another ranking of the magnetic orders. In our tests, r²SCAN's volumes for metals with moments on uranium ran from 4% too small to 7% too large.", "The moments on uranium are the spins alone, without the orbital moment, which opposes the spin and is usually as large or larger. The real moments on uranium, and their order, may be quite different, and in many such metals they vanish.", "DFT can miss strong correlation in the 5f bands of uranium, so the real states at the Fermi level may be quite different.", "r²SCAN can give a metal moments that are too large, or that the real one lacks, and can choose the wrong order."], "caution": "Some of these results are doubtful; see the notes after them.", "structure": {"cell": {"a": 12.973, "b": 3.814, "c": 11.681, "beta": 104.68}, "sites": [["Y", "2a", 0, 0, 0], ["Y", "2a", 0.1126, 0, 0.4167], ["Y", "2a", 0.3001, 0, 0.1838], ["Y", "2a", 0.7001, 0, 0.8142], ["U", "2a", 0.8873, 0, 0.5765], ["S", "2a", 0.0432, 0, 0.7867], ["S", "2a", 0.2545, 0, 0.6469], ["S", "2a", 0.3421, 0, 0.9471], ["S", "2a", 0.5021, 0, 0.494], ["S", "2a", 0.6586, 0, 0.0493], ["S", "2a", 0.7388, 0, 0.3467], ["S", "2a", 0.9569, 0, 0.2125]], "relaxed_in": "r²SCAN", "starting_structure": "a calculated one from the Materials Project"}, "values": {"magnetic_order": "antiferromagnetic", "kind_of_order_is_decided_in_this_method": true, "net_moment_μB_per_formula_unit": 0.0, "site_moments_μB": {"U": [2.45, -2.45]}, "with_spin_orbit": {"sizes_of_spin_moments_μB": {"U": 2.29}}, "without_it_on_the_same_k_points": {"sizes_of_spin_moments_μB": {"U": 2.45}}, "list_of_orders": [{"order": "the ground state's order (spins opposed in half of the U–U pairs at 3.82 Å, 3/4 at 6.77 Å and none at 11.67 Å)", "energy_meV_per_magnetic_atom": -17.9}, {"order": "spins opposed in none of the U–U pairs at 3.82 Å, all at 6.77 Å and all at 11.67 Å", "energy_meV_per_magnetic_atom": -1.0}, {"order": "spins opposed in none of the U–U pairs at 3.82 Å, none at 6.77 Å and all at 11.67 Å", "energy_meV_per_magnetic_atom": -0.9}, {"order": "spins opposed in none of the U–U pairs at 3.82 Å, all at 6.77 Å and none at 11.67 Å", "energy_meV_per_magnetic_atom": -0.2}, {"order": "parallel spins", "energy_meV_per_magnetic_atom": 0}, {"order": "spins opposed in all of the U–U pairs at 3.82 Å, half at 6.77 Å and none at 11.67 Å", "energy_meV_per_magnetic_atom": 22}]}, "ground_state": {"method": "r²SCAN", "program": "dft", "energy_above_hull_meV_per_atom": 32}, "notes_on_the_results": {"notes": ["By their coarse meshes of k-points, the list's energies can be several meV off.", "Spins are opposed in half of the U–U pairs at 3.81 Å.", "This is the lowest state found from eight collinear starts. The list's distances and energies, per U, are from rougher runs with fewer k-points, on the structure to which parallel spins first relaxed. With the two compared states relaxed and with the full k-points, this state lies 5.7 meV per U below parallel spins. The list leaves out further states, from +24 up.", "Parallel spins gain 8.6 meV per U by a distortion that changes the crystal's symmetry, to which an opposed order led, and the comparison allows for that. Much of that gain may come from another filling of the f orbitals, and not from the atoms' moves.", "In its magnetic order, a distortion shifts atoms by up to 0.02 Å, which is averaged out in the structure that is given. Before that averaging, U has 6 S at 2.73 to 2.88 Å."]}}